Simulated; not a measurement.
{"formula": "PbSbO2Cl", "space_group": "Cmcm", "property": "elastic stiffness", "method": {"name": "r²SCAN, from the stresses under strains of about 1% with the atoms relaxed, at 0 K", "program": "dft", "known_error": "In our tests of r²SCAN on semiconductors and insulators without moments, the bulk modulus was typically 6% from the measured one (167 crystals), and the shear modulus 4%, mostly too high (57)."}, "notes": ["The constants are the independent ones, in Voigt's notation, with x along a and y in the plane of a and b.", "The first three moduli are a polycrystal's, as Hill's means of Reuss's and Voigt's bounds, and they give the sound speeds and the Debye temperature. The hydrostatic bulk modulus is a single crystal's, in the limit of zero pressure. The minimum conductivity is Cahill's estimate of what vibrations alone would carry in the same solid fully disordered, at high temperature, and isn't the crystal's.", "An elastically stable crystal can still have unstable vibrations.", "The values leave out spin–orbit coupling.", "The remaining notes are on the crystal's structure and ground state.", "The gap in r²SCAN is typically 20 to 30% too narrow, by our tests.", "With spin–orbit coupling a gap in r²SCAN is usually too narrow, so it needn't be nearer the real one than the gap without."], "values": {"bulk_modulus_GPa": 56.2, "shear_modulus_GPa": 26.4, "young_modulus_GPa": 68.5, "poisson_ratio": 0.3, "elastically_stable": true, "elastic_constants_GPa": {"C11": 119, "C12": 32.6, "C13": 31.0, "C22": 60.6, "C23": 33.8, "C33": 177, "C44": 27.2, "C55": 15.7, "C66": 18.8}, "density_g_per_cm3": 6.93, "hydrostatic_bulk_modulus_GPa": 51.2, "bulk_modulus_bounds_GPa": [51.2, 61.3], "shear_modulus_bounds_GPa": [23.2, 29.6], "universal_anisotropy_index": 1.6, "bulk_over_shear_modulus": 2.13, "young_moduli_along_x_y_z_GPa": [101, 47.9, 157], "linear_compressibilities_along_x_y_z_per_TPa": [4.23, 12.9, 2.45], "longitudinal_sound_speed_km_per_s": 3.63, "transverse_sound_speed_km_per_s": 1.95, "mean_sound_speed_km_per_s": 2.18, "debye_temperature_K": 243, "minimum_lattice_thermal_conductivity_W_per_m_K": 0.59}, "measured": ["Measured: density 7.02 g/cm³ (nadorite).", "Measured: density 7.02 g/cm³ (nadorite, single crystal, measured specific gravity)."], "structure": {"cell": {"a": 5.632, "b": 12.356, "c": 5.457}, "sites": [["Pb", "4c", 0, 0.1178, 0.25], ["Sb", "4c", 0, 0.4215, 0.25], ["O", "8e", 0.2741, 0, 0], ["Cl", "4c", 0, 0.7569, 0.25]], "relaxed_in": "r²SCAN", "starting_structure": "a measured one from the Crystallography Open Database"}, "ground_state": {"method": "r²SCAN", "program": "dft", "energy_above_hull_meV_per_atom": 0, "magnetic_order": "none"}, "run_times": {"this_property": ["r²SCAN relaxation in a fixed cell for the elastic constants, 6 runs (10 atoms, 90 k-points): from 8 s (5 steps) to 15 s (7 steps) on 16 vCPUs (AMD EPYC), summing to 68 s.", "r²SCAN relaxation in a fixed cell for the elastic constants (10 atoms, 90 k-points, 1 step): 12 s on 4 vCPUs (AMD EPYC).", "Together these used 19 vCPU-minutes."]}}